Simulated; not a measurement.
{"formula": "Y3Zn4Si2", "space_group": "C2/m", "property": "Bader charges", "method": {"name": "r²SCAN, with Bader's analysis of the density", "program": "our DFT code", "known_error": "In our tests on over 100 crystals, our DFT code's and VASP's mean charges of an element differed by 0.01 e in the median, and by about 0.3 e at most, in perchlorates, where our DFT code's match a calculation with all the electrons."}, "notes": ["A Bader charge is not an oxidation state: in a salt it's usually smaller, and in an alloy it also counts how the atoms share the space.", "Our own script averages the atoms' charges, and gives any maximum of the density on a bond between two like atoms of a non-metal or metalloid to those atoms.", "Electrons between the atoms, as in an electride, count as an atom's unless the density has a maximum there."], "values": {"mean_charges_e": {"Y": 1.65, "Zn": -0.58, "Si": -1.31}, "mean_basin_volumes_Å3": {"Y": 16.0, "Zn": 19.3, "Si": 25.5}}, "structure": {"cell": {"a": 10.633, "b": 4.179, "c": 8.294, "beta": 107.03}, "sites": [["Y", "2a", 0, 0, 0], ["Y", "4i", 0.3261, 0, 0.3457], ["Zn", "4i", 0.0275, 0, 0.3644], ["Zn", "4i", 0.2587, 0, 0.9251], ["Si", "4i", 0.3898, 0, 0.7244]], "relaxed_in": "r²SCAN", "starting_structure": "a calculated one from the Alexandria database"}, "ground_state": {"method": "r²SCAN", "program": "our DFT code", "energy_above_hull_meV_per_atom": 12, "magnetic_order": "none"}, "run_times": {"this_property": ["Our DFT code, r²SCAN single point with Bader charges (9 atoms, 480 k-points): 11 s on 16 vCPUs (AMD EPYC)."]}}